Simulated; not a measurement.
{"material": "amorphous SiO₂/largely crystalline HfO₂ with an oxide layer of 75% Pm and 25% W", "family": "dipole layers between amorphous silica and largely crystalline hafnia", "design": {"dopant": "W", "codopant": "Pm", "share": 75}, "added_cations_1e14_per_cm2": {"Pm": 5.44, "W": 1.81}, "method": "Learned potentials made this structure. NEP89 quenched the two films, and PET-MAD relaxed them, and then, with every mass set to 25 u, melted the middle of the stack at 5000 K, held it at 3200 K for 4.5 ps, cooled it to 1400 K in 9 ps and then to 100 K, and relaxed it. r²SCAN in our DFT code at 500 eV (PAW, Γ point, dipole correction) then relaxed it for up to 12 steps, towards 0.12 eV/Å. Atoms tagged 0 stayed where the potentials put them, and those tagged 2 moved as one body. The undoped stacks' and crystalline oxides' values were calculated beforehand in our DFT code, with the same PAW files. A threshold shift is the vacuum step of a blank, which is the same stack with a layer of HfO₂, less this stack's. The learned potential is poor for open 4f shells, so it melted La in place of Pm, and only the DFT relaxation tells the two apart. There Pm is trivalent, with its 4f electrons held in the core, so their levels are left out of the gap.", "check_against_measurements": "This method missed its check: for six elements, differences between mean shifts were 0.32 V off, where 0.25 was allowed and predicting no change gives 0.44. That supports a large change's direction, and not its size. The other quantities are unchecked. No measured shift was compared for Pm. No measured shift was compared for W.", "limits": "There is no silicon channel, gate metal or fixed charge, and the layer was put at the interface by hand. The potentials have no explicit long-range electrostatics. PET-MAD's energies favour large dipoles more than r²SCAN's do, so it probably exaggerates differences between layers. The slab's free faces can set its gap. The melt's height is fixed by an assumed volume for each oxide, which the added thickness mostly repeats.", "note": "This is one small glass. Its step scatters from glass to glass by 0.6 to 1.2 V, depending on the layer, so only the mean of many is a prediction. A state's shares are as our DFT code divides it among the atoms, and another division would give other shares.", "caution": "Some of these results are doubtful; see the notes after them.", "zero_of_the_shifts": "The blank only adds HfO₂ to HfO₂, which should shift nothing, yet its vacuum step lies 0.26 ± 0.05 V from that of the stack with no layer, for an unknown cause. So the zero of these shifts is unsure by about that much, and those from the blank were mostly more negative than the measured ones.", "threshold_shift_of_all_cells_V": {"mean": -0.418, "standard_error": 0.075, "cells": 128, "mean_from_the_stack_with_no_layer": -0.153}, "r2SCAN": {"vacuum_step_hafnia_less_silica_eV": -0.861, "slab_gap_eV": 3.436, "highest_filled_state_shares": {"O": 0.94, "Si": 0.0, "Hf": 0.04, "W": 0.0, "Pm": 0.02}, "lowest_empty_state_shares": {"O": 0.39, "Si": 0.0, "Hf": 0.04, "W": 0.53, "Pm": 0.04}, "threshold_shift_V": -0.834, "largest_force_left_eV_per_angstrom": 0.398, "dopants": {"Pm": {"effective_coordination_number": 4.76, "oxygen_bond_angstrom": 2.342, "share_of_its_oxygens_on_Si": 0.3, "share_of_its_oxygens_on_Hf": 0.61}, "W": {"effective_coordination_number": 4.19, "oxygen_bond_angstrom": 1.81, "share_of_its_oxygens_on_Si": 0.11, "share_of_its_oxygens_on_Hf": 0.44}}, "Si_O_Si_bridges": 44, "oxygens_on_one_Si": 8, "O_O_bonds": 0}, "structure_from_the_learned_potentials": {"cell_angstrom": [10.5, 10.5, 30.0], "elements": "O O O O O Si Si O O O O O O O Si O O Si O O O Si Si Si Si O O Si O O O Si O Si O O O O O O O Si O O O Si O Si O O Si Si O O Si O Si O O Si Si O O O Si O Si O O Si O Si O O O O Hf Hf O Hf Hf O O O O O O O O Hf O O Hf Hf O Hf O Hf Hf O O O Hf O Hf Hf O Hf O Hf O O O O Hf O Hf Hf O Hf O Hf O Hf O O O O O O O O O O O O O O O Hf Hf Hf O O O O O W O O O Pm Pm O Pm Pm O W O O O Pm O O O Pm O", "tags": "00010000110000011110000101110100111110010010011010111110110100111001111021121221221111122221212221111121122211212212122211121112221211222121211211111111111111111111111", "positions_angstrom": [[8.595, 2.858, 5.373], [7.49, 2.323, 7.683], [4.572, 2.184, 7.967], [4.302, 6.524, 12.477], [8.938, 7.068, 8.624], [7.246, 3.088, 6.274], [4.482, 1.883, 6.378], [7.182, 4.684, 6.556], [3.484, 5.011, 10.054], [5.89, 2.298, 10.353], [0.291, 10.341, 8.037], [3.583, 8.041, 5.921], [9.866, 8.601, 6.331], [5.073, 6.066, 6.485], [10.054, 2.414, 5.975], [9.861, 4.609, 11.771], [7.446, 5.692, 14.576], [4.515, 1.882, 9.568], [4.516, 0.282, 9.744], [5.875, 2.416, 5.694], [7.478, 7.368, 6.523], [3.532, 6.531, 6.525], [8.811, 2.454, 8.605], [4.47, 8.029, 12.052], [6.568, 6.095, 7.06], [8.73, 3.735, 9.548], [2.245, 9.929, 10.64], [6.651, 6.766, 15.521], [2.935, 6.519, 8.046], [1.858, 4.745, 11.984], [10.207, 0.818, 5.637], [3.209, 9.513, 6.509], [4.049, 3.712, 12.606], [10.18, 8.647, 11.748], [0.73, 9.468, 12.666], [4.955, 3.555, 15.138], [9.029, 1.15, 9.54], [2.65, 5.409, 5.711], [6.499, 6.269, 8.681], [7.268, 0.265, 11.483], [4.184, 0.282, 6.133], [2.167, 3.931, 6.252], [0.944, 5.658, 9.734], [8.343, 9.506, 8.15], [10.048, 2.59, 7.585], [7.652, 6.827, 9.659], [5.108, 7.123, 15.214], [9.527, 10.202, 9.047], [7.79, 5.724, 10.847], [0.786, 3.398, 5.549], [3.211, 3.975, 11.288], [2.247, 10.012, 12.287], [9.992, 9.268, 10.282], [4.228, 8.285, 10.432], [0.603, 5.548, 11.316], [2.064, 4.099, 7.887], [3.505, 9.53, 9.678], [2.648, 0.92, 12.914], [1.741, 9.798, 5.913], [8.466, 4.255, 11.036], [8.673, 8.107, 7.355], [3.147, 9.31, 8.111], [0.211, 7.071, 11.85], [3.329, 8.922, 12.851], [7.261, 9.144, 11.71], [3.262, 2.797, 5.848], [2.335, 5.307, 8.957], [7.289, 8.247, 10.348], [5.924, 8.694, 12.482], [6.658, 1.78, 11.691], [8.695, 8.721, 12.46], [0.245, 10.005, 6.447], [4.043, 2.722, 24.56], [2.698, 6.157, 20.129], [6.223, 9.382, 17.072], [1.601, 2.721, 24.621], [9.212, 0.978, 20.561], [2.75, 4.47, 24.195], [9.251, 7.97, 22.606], [1.286, 9.803, 19.209], [0.162, 6.22, 23.096], [9.291, 9.725, 24.557], [5.166, 6.262, 20.939], [6.727, 6.249, 17.043], [9.558, 9.329, 16.136], [7.618, 5.15, 19.85], [2.662, 2.875, 20.568], [9.291, 2.724, 24.559], [6.849, 2.722, 24.614], [2.749, 0.97, 24.194], [6.53, 0.973, 22.796], [5.856, 1.769, 13.09], [7.996, 4.472, 24.188], [3.943, 4.501, 20.495], [1.601, 9.718, 24.62], [0.164, 2.722, 23.091], [9.253, 0.978, 22.603], [1.332, 2.672, 19.121], [3.95, 1.019, 20.471], [9.855, 2.721, 16.137], [5.223, 0.816, 18.897], [2.191, 3.07, 14.722], [2.75, 7.969, 24.197], [5.096, 2.704, 21.002], [3.698, 7.906, 20.408], [5.412, 6.222, 23.086], [6.526, 4.473, 22.797], [7.997, 7.971, 24.189], [2.359, 3.793, 17.89], [3.992, 2.007, 14.006], [4.003, 0.973, 22.609], [2.549, 8.48, 18.377], [6.85, 6.223, 24.612], [4.043, 9.725, 24.566], [9.224, 8.071, 20.386], [4.001, 7.976, 22.61], [6.255, 6.205, 18.95], [8.0, 0.973, 24.186], [1.278, 0.971, 22.805], [0.165, 9.72, 23.09], [10.107, 6.22, 20.857], [9.241, 4.398, 20.463], [10.491, 2.702, 21.001], [5.412, 2.722, 23.088], [7.53, 8.161, 15.278], [7.95, 9.961, 20.452], [2.479, 7.01, 15.899], [1.276, 4.473, 22.809], [1.603, 6.22, 24.627], [4.046, 6.222, 24.563], [2.528, 0.999, 18.805], [6.851, 9.723, 24.614], [8.05, 0.442, 17.791], [5.184, 9.703, 20.919], [9.248, 4.478, 22.604], [3.999, 4.476, 22.607], [9.291, 6.221, 24.568], [10.427, 1.053, 18.869], [1.278, 7.966, 22.808], [6.37, 9.625, 19.188], [5.412, 9.723, 23.091], [8.698, 2.443, 17.846], [7.564, 7.81, 19.331], [6.528, 7.973, 22.798], [8.152, 2.484, 19.802], [7.092, 3.036, 16.951], [10.485, 9.764, 20.942], [0.666, 2.058, 15.003], [1.206, 0.539, 15.646], [10.222, 6.054, 16.377], [10.122, 3.897, 18.678], [1.37, 6.238, 17.868], [9.758, 7.3, 14.867], [4.937, 4.616, 18.775], [3.575, 5.517, 14.364], [7.282, 3.342, 14.684], [10.469, 8.237, 18.877], [7.863, 9.898, 16.225], [7.728, 3.081, 11.925], [4.194, 0.899, 15.628], [2.64, 9.689, 20.688], [3.869, 8.862, 16.384], [10.268, 1.844, 13.544], [3.266, 2.572, 10.379], [5.024, 7.983, 18.89], [4.593, 2.615, 17.338], [7.657, 0.658, 15.044]]}, "structure_after_r2SCAN": {"cell_angstrom": [10.5, 10.5, 30.0], "elements": "O O O O O Si Si O O O O O O O Si O O Si O O O Si Si Si Si O O Si O O O Si O Si O O O O O O O Si O O O Si O Si O O Si Si O O Si O Si O O Si Si O O O Si O Si O O Si O Si O O O O Hf Hf O Hf Hf O O O O O O O O Hf O O Hf Hf O Hf O Hf Hf O O O Hf O Hf Hf O Hf O Hf O O O O Hf O Hf Hf O Hf O Hf O Hf O O O O O O O O O O O O O O O Hf Hf Hf O O O O O W O O O Pm Pm O Pm Pm O W O O O Pm O O O Pm O", "tags": "00010000110000011110000101110100111110010010011010111110110100111001111021121221221111122221212221111121122211212212122211121112221211222121211211111111111111111111111", "positions_angstrom": [[8.595, 2.858, 5.373], [7.49, 2.323, 7.683], [4.572, 2.184, 7.967], [4.374, 6.492, 12.394], [8.938, 7.068, 8.624], [7.246, 3.088, 6.274], [4.482, 1.883, 6.378], [7.182, 4.684, 6.556], [3.503, 4.997, 10.023], [5.926, 2.29, 10.304], [0.291, 10.341, 8.037], [3.583, 8.041, 5.921], [9.866, 8.601, 6.331], [5.073, 6.066, 6.485], [10.054, 2.414, 5.975], [9.903, 4.588, 11.737], [7.445, 5.404, 14.221], [4.529, 1.872, 9.559], [4.535, 0.275, 9.74], [5.875, 2.416, 5.694], [7.478, 7.368, 6.523], [3.532, 6.531, 6.525], [8.811, 2.454, 8.605], [4.518, 8.008, 12.019], [6.568, 6.095, 7.06], [8.741, 3.753, 9.522], [2.266, 9.87, 10.615], [6.895, 6.53, 15.252], [2.935, 6.519, 8.046], [1.9, 4.725, 11.968], [10.207, 0.818, 5.637], [3.209, 9.513, 6.509], [4.135, 3.708, 12.541], [10.205, 8.643, 11.733], [0.774, 9.442, 12.646], [5.06, 3.472, 15.044], [9.033, 1.153, 9.538], [2.65, 5.409, 5.711], [6.499, 6.269, 8.681], [7.308, 0.238, 11.409], [4.184, 0.282, 6.133], [2.167, 3.931, 6.252], [0.964, 5.692, 9.747], [8.343, 9.506, 8.15], [10.048, 2.59, 7.585], [7.657, 6.814, 9.657], [5.336, 6.992, 15.077], [9.527, 10.202, 9.047], [7.82, 5.717, 10.842], [0.786, 3.398, 5.549], [3.248, 3.967, 11.261], [2.29, 9.976, 12.254], [10.018, 9.247, 10.26], [4.283, 8.28, 10.408], [0.642, 5.542, 11.328], [2.064, 4.099, 7.887], [3.54, 9.514, 9.666], [2.737, 0.888, 12.825], [1.741, 9.798, 5.913], [8.498, 4.254, 11.021], [8.673, 8.107, 7.355], [3.147, 9.31, 8.111], [0.237, 7.052, 11.908], [3.365, 8.879, 12.834], [7.292, 9.128, 11.694], [3.262, 2.797, 5.848], [2.335, 5.307, 8.957], [7.294, 8.23, 10.338], [5.952, 8.707, 12.48], [6.709, 1.748, 11.618], [8.727, 8.717, 12.431], [0.245, 10.005, 6.447], [4.199, 2.61, 24.136], [2.809, 6.18, 19.771], [6.384, 9.21, 16.642], [1.757, 2.61, 24.197], [9.325, 0.822, 20.16], [2.906, 4.359, 23.771], [9.407, 7.859, 22.182], [1.463, 9.74, 18.768], [0.318, 6.108, 22.672], [9.447, 9.614, 24.132], [5.28, 6.165, 20.514], [7.028, 5.96, 16.747], [9.809, 9.205, 15.889], [7.741, 5.088, 19.638], [2.77, 2.694, 20.378], [9.447, 2.613, 24.135], [7.005, 2.611, 24.19], [2.906, 0.859, 23.77], [6.686, 0.862, 22.371], [5.929, 1.739, 13.022], [8.152, 4.361, 23.764], [3.946, 4.415, 19.999], [1.757, 9.607, 24.195], [0.32, 2.611, 22.666], [9.409, 0.867, 22.179], [1.483, 2.594, 18.892], [4.11, 0.929, 20.084], [9.774, 2.643, 15.575], [5.388, 0.65, 18.494], [2.282, 3.046, 14.604], [2.906, 7.858, 23.772], [5.236, 2.591, 20.52], [3.896, 7.839, 20.048], [5.568, 6.111, 22.662], [6.682, 4.362, 22.373], [8.153, 7.86, 23.764], [2.591, 4.009, 18.096], [4.062, 1.961, 13.945], [4.159, 0.862, 22.185], [2.72, 8.484, 17.842], [7.006, 6.112, 24.188], [4.199, 9.614, 24.142], [9.413, 7.939, 19.974], [4.158, 7.865, 22.185], [6.432, 6.092, 18.617], [8.156, 0.862, 23.762], [1.434, 0.86, 22.381], [0.322, 9.609, 22.666], [10.29, 6.092, 20.427], [9.388, 4.29, 20.047], [10.628, 2.574, 20.588], [5.568, 2.611, 22.663], [7.881, 7.859, 15.039], [8.086, 9.805, 20.113], [2.536, 6.92, 15.505], [1.432, 4.362, 22.385], [1.759, 6.108, 24.203], [4.202, 6.111, 24.139], [2.688, 0.998, 18.436], [7.007, 9.612, 24.19], [8.196, 0.204, 17.48], [5.353, 9.577, 20.513], [9.404, 4.367, 22.18], [4.155, 4.365, 22.182], [9.447, 6.11, 24.144], [10.56, 0.951, 18.439], [1.434, 7.855, 22.383], [6.554, 9.498, 18.784], [5.568, 9.612, 22.667], [8.928, 2.245, 17.47], [7.78, 7.708, 18.87], [6.684, 7.862, 22.373], [8.31, 2.356, 19.391], [7.207, 2.731, 16.691], [10.641, 9.672, 20.508], [0.722, 2.022, 14.568], [1.184, 0.499, 15.252], [10.376, 5.966, 16.215], [10.26, 3.729, 18.255], [1.586, 6.27, 17.571], [10.209, 7.301, 14.716], [5.147, 4.507, 18.398], [3.816, 5.44, 14.263], [7.352, 3.191, 14.491], [10.72, 8.098, 18.518], [8.067, 9.672, 15.899], [7.789, 3.035, 11.873], [4.286, 0.784, 15.479], [2.786, 9.591, 20.253], [4.102, 8.76, 16.048], [10.54, 1.824, 13.001], [3.283, 2.56, 10.364], [5.19, 7.872, 18.465], [4.958, 2.511, 17.159], [7.85, 0.401, 14.688]]}, "notes_on_the_results": {"known_limit": "Where our DFT code holds a lanthanide's 4f shell in the core, it uses pslibrary's PAW files with an added f projector. That projector was set by agreement with VASP, so a repeat in VASP isn't wholly independent. "}, "run_times": ["melt and quench of 2 cells with the learned potential PET-MAD, 64 runs (167 atoms): 3,200 to 5,192 s each on 4 vCPUs (AMD EPYC, Intel Xeon).", "r²SCAN relaxation in our DFT code, 128 runs (167 atoms): 168 to 844 s each on 16 vCPUs (AMD EPYC, Intel Xeon).", "HSE06 single point in our DFT code, 4 runs (167 atoms): 476 to 1,114 s each on 16 vCPUs (AMD EPYC, Intel Xeon)."]}